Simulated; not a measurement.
{"material": "amorphous Hf₅₁La₄₉ oxide", "nominal_atomic_percent": {"Hf": 18.51, "La": 17.79, "O": 63.7}, "how_its_cells_were_made": "The learned potential PET-MAD-S 1.6 cooled 6 melts of about 101 atoms (starting temperature 4400 to 4500 K) at 97 to 99 K/ps, with its pressure corrected to DFT's, to 45% of their starting temperature, and then to 300 K in a few ps. VASP, in r²SCAN+rVV10 without spin, then relaxed each glass's atoms and volume at 0 K. Springs kept the hot anions from pairing. So fast a quench leaves more disorder than a real glass has, and the composition may really crystallise or unmix.", "cell": "Number 6 of 6. One cell's values scatter about the glass's.", "atoms_in_the_cell": {"Hf": 18, "La": 18, "O": 63}, "structure": {"method": "A learned potential's quench, last relaxed in r²SCAN+rVV10 by our DFT code.", "cubic_cell_side_angstrom": 11.335, "positions_angstrom": {"Hf": [[4.15, 0.7, 1.81], [5.71, 2.62, 10.45], [4.29, 8.73, 11.2], [8.07, 4.66, 9.28], [1.84, 2.58, 10.59], [9.88, 4.19, 6.17], [6.29, 5.03, 6.79], [1.02, 1.82, 2.36], [9.45, 1.77, 3.64], [1.04, 2.55, 6.96], [3.64, 4.11, 1.85], [0.8, 5.03, 3.73], [1.11, 6.67, 0.67], [10.42, 10.0, 1.75], [5.6, 10.37, 5.04], [0.23, 5.14, 9.23], [9.34, 10.14, 4.77], [10.08, 10.47, 8.17]], "La": [[0.32, 7.3, 6.51], [7.53, 7.94, 6.74], [9.68, 4.34, 1.01], [7.1, 10.17, 1.73], [9.03, 6.99, 3.54], [3.69, 5.11, 9.06], [6.79, 3.84, 3.45], [7.43, 1.77, 6.84], [6.2, 6.27, 0.67], [3.72, 0.95, 8.17], [9.31, 8.09, 10.58], [3.81, 7.17, 3.63], [1.32, 10.12, 10.56], [3.76, 8.35, 7.51], [9.56, 1.44, 10.58], [6.62, 10.44, 9.27], [3.73, 2.4, 4.97], [1.48, 10.53, 4.86]], "O": [[5.9, 1.32, 8.86], [10.45, 5.67, 4.82], [1.66, 6.25, 8.26], [0.0, 8.53, 0.73], [5.86, 9.62, 7.04], [4.93, 8.01, 1.73], [7.94, 5.43, 2.22], [10.93, 6.28, 10.73], [10.89, 9.34, 3.64], [4.77, 2.64, 2.77], [5.15, 0.73, 5.97], [0.7, 3.93, 5.62], [8.69, 3.23, 4.81], [9.49, 8.26, 5.66], [1.77, 6.54, 4.67], [8.14, 3.94, 7.31], [7.25, 5.96, 5.25], [0.48, 0.01, 1.28], [5.83, 3.44, 5.65], [2.8, 2.24, 1.06], [5.41, 11.13, 3.14], [10.37, 2.42, 6.94], [6.42, 9.05, 11.09], [1.05, 3.3, 8.84], [8.47, 9.17, 8.55], [3.54, 10.43, 0.81], [4.7, 6.24, 6.94], [8.52, 0.48, 8.57], [7.4, 6.25, 8.15], [8.73, 8.48, 1.76], [4.06, 9.8, 9.38], [4.04, 9.19, 4.95], [8.18, 5.98, 10.8], [2.39, 5.83, 2.1], [11.08, 5.97, 2.18], [2.64, 0.74, 3.28], [7.64, 3.12, 10.64], [11.08, 0.32, 9.37], [5.66, 1.03, 0.4], [3.75, 2.83, 9.79], [1.8, 4.85, 10.88], [9.92, 3.94, 9.85], [11.29, 0.87, 3.86], [3.09, 3.11, 7.1], [4.96, 4.24, 0.3], [10.91, 3.26, 2.98], [2.18, 0.8, 9.85], [9.04, 11.1, 2.87], [1.98, 0.9, 6.31], [4.94, 5.31, 2.86], [1.83, 9.05, 6.68], [8.41, 0.59, 5.16], [7.34, 9.39, 4.48], [8.45, 2.46, 2.1], [10.33, 5.57, 7.67], [11.07, 8.95, 9.06], [4.69, 6.96, 10.2], [6.0, 4.16, 8.82], [10.64, 10.58, 6.26], [0.18, 2.51, 0.48], [2.17, 3.5, 3.29], [9.13, 10.56, 0.12], [2.4, 7.97, 11.22]]}}, "density": {"method": "The volume that VASP's r²SCAN+rVV10 gave after the learned potential's quench.", "known_error": "It was 4% from the measured density (root mean square) in 45 oxide glasses and dense films.", "g_per_cm3": 7.66}, "thermal_conductivity": {"method": "Calculated by the harmonic theory of Allen and Feldman, in r²SCAN+rVV10 without spin, by our plane-wave PAW DFT code. That relaxed the cell's atoms again at its volume, to 0.003 eV/Å, and found its force constants by perturbation theory, at 500 eV and Γ. They were interpolated to 4×4×4 wavevectors, with the long-ranged forces of the Born charges. A mode's diffusivity sums its couplings to the others by the heat flux, and we gave that sum's delta function a Gaussian's standard deviation of 0.94 meV, which is four spacings of the lower half of the modes. The modes have Bose–Einstein statistics, and the structure is frozen at every temperature. Anharmonicity, the long free paths of sound waves, any electrons' heat and a film's interfaces are left out.", "known_error": "It usually reads low, and it failed its check on films. For about 55 bulk oxide glasses at room temperature, it gave a median 0.8 of the measured value, and 0.65 to 1.1 for eight in ten. About a quarter of those were measured as diffusivities, which we multiplied by our own heat capacities. For 19 oxide and nitride films the median was 0.8 too, but that range was 0.5 to 1.6, and it predicted the changes between one laboratory's films no better than assuming none. In–Zn and In–Ga–Zn oxides read 0.45 to 0.75, and no oxide of Hf or Zr could be checked. Other temperatures are nearly unchecked, and the cold values can be much lower still, as Si₃N₄'s was at 100 K.", "at_300_k_w_per_m_k": 0.749, "along_x_y_and_z_at_300_k_w_per_m_k": [0.766, 0.755, 0.727], "by_temperature_w_per_m_k": {"100 K": 0.404, "150 K": 0.541, "200 K": 0.638, "250 K": 0.704, "300 K": 0.749, "400 K": 0.804, "500 K": 0.833, "600 K": 0.851}}, "dielectric_response": {"method": "Perturbation theory in r²SCAN+rVV10 by our DFT code, on a shifted 2×2×2 mesh, with the ions' part from the harmonic modes at Γ. One soft mode can dominate that part in a cell.", "known_error": "These weren't themselves checked against measurements. In 356 oxide cells both constants were a median 2% above those of a method in VASP, whose static constant erred by about 25% against measured oxides. That one was 1.6 to 1.8 times too high for five of nine films with much La or Zr, and only 0.4 to 0.6 of the four highest measured constants, those of Nb₂O₅, SrTa₂O₆, LaLuO₃ and a bismuth borate.", "electronic_dielectric_constant": 4.23, "static_dielectric_constant": 21.5, "mean_born_charges_e": {"Hf": 4.79, "La": 4.18, "O": -2.56}}, "run_times": ["r²SCAN+rVV10 relaxation, perturbation theory with a field and Allen–Feldman sums in our DFT code (99 atoms): 970 s on 16 vCPUs (AMD EPYC)."]}